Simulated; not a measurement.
{"series": "XPS lines: F in place of O at the interface, for amorphous SiO₂ between electrodes, by the electrode", "what_changes": "the electrode. The atom with the hole differs too, as each member says", "about": "These values are gathered from the members' own records, and the series may have further members that aren't given here. A pair of members is compared in the methods that have both. The methods disagree on it if two put it in opposite orders, each by more than any stated margin, and it's otherwise too close to tell if one is within that margin. Signs are counted likewise. A percentage is null where the mean size is within the margin. Agreement between methods doesn't show that they're right.", "quantities": [{"quantity": "the added atom's F 1s binding energy from the Fermi level, in eV", "methods_and_checks": ["XPS binding energies by ΔSCF in VASP 6.6.1, with plane waves to 420 eV and PAW potentials, in the meta-GGA r²SCAN, the meta-GGA LAK and the GGA PBEsol, each self-consistent. A binding energy is the total energy with one core electron taken from one atom, less the ground state's, with the atoms held. The valence electrons relax about the hole. The hole is spherical and has no spin, and the other core electrons are frozen, so there are no multiplets, spin–orbit splittings, satellites or widths. The structures were relaxed beforehand in our DFT code's r²SCAN. The runs have the one k-point (¼, ¼, 0), 0.2 eV of Gaussian smearing and no spin. The electron goes to the Fermi level, so the cell stays neutral. The hole's periodic images are removed by this study's own model of a Gaussian charge between grounded plates, with the oxide's calculated optical permittivity. The metal's electrons screen the hole, partly on its own atom, whose gain is counted in the bands within about 1 eV of the Fermi level. Holes are made only in the metal and within about 5.5 Å of it, since in so small a cell a further one and its images can pull the oxide's conduction band down to the Fermi level. The defect has the lowest form that a search found near its site, from starts that were built by rule or proposed by learned potentials. It's named as it was built, and its bonds show what it became. Only a few of the added and near atoms have a hole. Most near ones were picked for a bond to an added atom or for the largest change of their potential in our DFT code, so they aren't typical. The Fermi level sets its charge. Its own images are removed by that model too, with the static permittivity and a charge that is fitted to the far atoms' levels. Each binding energy is calculated as a difference from the same line in a gas, and put on an absolute scale by the measured F 1s at 694.23 eV in HF (as given in Huang, J. Chem. Theory Comput., 20, 7990, 2024). A shift uses no measured value. Against measurements, this study's HSE06 values (r²SCAN's at metals) were off on average by 0.32 eV (28.4%) in 55 shifts of atoms at interfaces or defects (with the right sign in 50 of the 51 of 0.3 eV or more), 0.33 eV (12.1%) in 16 shifts between layers (with the right sign in 16 of the 16 of 0.3 eV or more) and 0.42 eV (42% of a typical shift of 1 eV) in 38 lines counted from another element's or from a metal's Fermi level. Our marks are 25% with nine right signs in ten for each of the first two groups, and 0.5 eV for the third. By those, the first misses. Without GeO₂'s values, whose miss led us to change Ge's PAW file, the first group was 0.29 eV (26.6%) off, and the first misses. 49 more measured values have no calculated one. A measured peak's assignment to a bonding is itself often inferred, and some were measured on another shell, as Ga's and Ge's 3d. As a test of the frozen core, HSE06's shifts between gas molecules were set against all-electron ΔSCF in PySCF: F 1s was, on average over 9 shifts, 0.05 eV (3%) off, mostly too large. Each value is one atom's, in one small model, and atoms of one bonding differ by a few tenths of an eV in a glass. The core is frozen but for the hole."], "members": [{"member": "Ru(0001) with 1.1 more O per nm²: F in place of O (built at O181), 2.4 Å into the amorphous SiO₂ from the electrode's outer plane at interface 1: F186, added, with bonds to one Ru and one Si", "r²SCAN": 686.36, "LAK": 686.54, "PBEsol": 686.23}, {"member": "TiN(001) with 1.7 more O per nm²: F in place of O (built at O241), 2.0 Å into the amorphous SiO₂ from the electrode's outer plane at interface 1: F267, added, with bonds to one Si and one Ti", "r²SCAN": 687.23, "LAK": 687.42, "PBEsol": 686.98}], "agreement": {"margin": 0.1, "all methods": {"on_each_member's_sign": {"agree": 2, "disagree": 0}, "on_each_pair's_order": {"agree": 1, "disagree": 0}}, "LAK against r²SCAN": {"on_each_member's_sign": {"agree": 2, "disagree": 0}, "on_each_pair's_order": {"agree": 1, "disagree": 0}, "mean_difference": 0.185, "mean_absolute_difference_as_percent_of_the_mean_size": 0.0, "mean_absolute_difference_in_changes_between_members_as_percent_of_their_mean_size": 1.1}, "PBEsol against r²SCAN": {"on_each_member's_sign": {"agree": 2, "disagree": 0}, "on_each_pair's_order": {"agree": 1, "disagree": 0}, "mean_difference": -0.19, "mean_absolute_difference_as_percent_of_the_mean_size": 0.0, "mean_absolute_difference_in_changes_between_members_as_percent_of_their_mean_size": 13.8}}}, {"quantity": "the change that the defect makes in an atom's O 1s binding energy, in eV", "methods_and_checks": ["XPS binding energies by ΔSCF in VASP 6.6.1, with plane waves to 420 eV and PAW potentials, in the meta-GGA r²SCAN, the meta-GGA LAK and the GGA PBEsol, each self-consistent. A binding energy is the total energy with one core electron taken from one atom, less the ground state's, with the atoms held. The valence electrons relax about the hole. The hole is spherical and has no spin, and the other core electrons are frozen, so there are no multiplets, spin–orbit splittings, satellites or widths. The structures were relaxed beforehand in our DFT code's r²SCAN. The runs have the one k-point (¼, ¼, 0), 0.2 eV of Gaussian smearing and no spin. The electron goes to the Fermi level, so the cell stays neutral. The hole's periodic images are removed by this study's own model of a Gaussian charge between grounded plates, with the oxide's calculated optical permittivity. The metal's electrons screen the hole, partly on its own atom, whose gain is counted in the bands within about 1 eV of the Fermi level. Holes are made only in the metal and within about 5.5 Å of it, since in so small a cell a further one and its images can pull the oxide's conduction band down to the Fermi level. The defect has the lowest form that a search found near its site, from starts that were built by rule or proposed by learned potentials. It's named as it was built, and its bonds show what it became. Only a few of the added and near atoms have a hole. Most near ones were picked for a bond to an added atom or for the largest change of their potential in our DFT code, so they aren't typical. The Fermi level sets its charge. Its own images are removed by that model too, with the static permittivity and a charge that is fitted to the far atoms' levels. Each binding energy is calculated as a difference from the same line in a gas, and put on an absolute scale by the measured O 1s at 539.9 eV in H₂O (as given in Huang, J. Chem. Theory Comput., 20, 7990, 2024). A shift uses no measured value. Against measurements, this study's HSE06 values (r²SCAN's at metals) were off on average by 0.32 eV (28.4%) in 55 shifts of atoms at interfaces or defects (with the right sign in 50 of the 51 of 0.3 eV or more), 0.33 eV (12.1%) in 16 shifts between layers (with the right sign in 16 of the 16 of 0.3 eV or more) and 0.42 eV (42% of a typical shift of 1 eV) in 38 lines counted from another element's or from a metal's Fermi level. Our marks are 25% with nine right signs in ten for each of the first two groups, and 0.5 eV for the third. By those, the first misses. Without GeO₂'s values, whose miss led us to change Ge's PAW file, the first group was 0.29 eV (26.6%) off, and the first misses. 49 more measured values have no calculated one. A measured peak's assignment to a bonding is itself often inferred, and some were measured on another shell, as Ga's and Ge's 3d. Of the shifts in the first two groups, O's 12 were 0.50 eV (32.1%) off. As a test of the frozen core, HSE06's shifts between gas molecules were set against all-electron ΔSCF in PySCF: O 1s was, on average over 15 shifts, 0.02 eV (1%) off. Each value is one atom's, in one small model, and atoms of one bonding differ by a few tenths of an eV in a glass. The core is frozen but for the hole."], "members": [{"member": "Ru(0001) with 1.1 more O per nm²: F in place of O (built at O181), 2.4 Å into the amorphous SiO₂ from the electrode's outer plane at interface 1: O139, 2.5 Å from the defect's centre, with bonds to two Si", "r²SCAN": 0.67, "LAK": 0.69, "PBEsol": 0.6}, {"member": "TiN(001) with 1.7 more O per nm²: F in place of O (built at O241), 2.0 Å into the amorphous SiO₂ from the electrode's outer plane at interface 1: O236, 3.3 Å from the defect's centre, with bonds to two Si and one Ti", "r²SCAN": -0.81, "LAK": -0.84, "PBEsol": -0.75}], "agreement": {"margin": 0.1, "all methods": {"on_each_member's_sign": {"agree": 2, "disagree": 0}, "on_each_pair's_order": {"agree": 1, "disagree": 0}}, "LAK against r²SCAN": {"on_each_member's_sign": {"agree": 2, "disagree": 0}, "on_each_pair's_order": {"agree": 1, "disagree": 0}, "mean_difference": -0.005, "mean_absolute_difference_as_percent_of_the_mean_size": 3.4, "mean_absolute_difference_in_changes_between_members_as_percent_of_their_mean_size": 3.4}, "PBEsol against r²SCAN": {"on_each_member's_sign": {"agree": 2, "disagree": 0}, "on_each_pair's_order": {"agree": 1, "disagree": 0}, "mean_difference": -0.005, "mean_absolute_difference_as_percent_of_the_mean_size": 8.8, "mean_absolute_difference_in_changes_between_members_as_percent_of_their_mean_size": 8.8}}}, {"quantity": "the change that the defect makes in an atom's Si 2p binding energy, in eV", "methods_and_checks": ["XPS binding energies by ΔSCF in VASP 6.6.1, with plane waves to 420 eV and PAW potentials, in the meta-GGA r²SCAN, the meta-GGA LAK and the GGA PBEsol, each self-consistent. A binding energy is the total energy with one core electron taken from one atom, less the ground state's, with the atoms held. The valence electrons relax about the hole. The hole is spherical and has no spin, and the other core electrons are frozen, so there are no multiplets, spin–orbit splittings, satellites or widths. The structures were relaxed beforehand in our DFT code's r²SCAN. The runs have the one k-point (¼, ¼, 0), 0.2 eV of Gaussian smearing and no spin. The electron goes to the Fermi level, so the cell stays neutral. The hole's periodic images are removed by this study's own model of a Gaussian charge between grounded plates, with the oxide's calculated optical permittivity. The metal's electrons screen the hole, partly on its own atom, whose gain is counted in the bands within about 1 eV of the Fermi level. Holes are made only in the metal and within about 5.5 Å of it, since in so small a cell a further one and its images can pull the oxide's conduction band down to the Fermi level. The defect has the lowest form that a search found near its site, from starts that were built by rule or proposed by learned potentials. It's named as it was built, and its bonds show what it became. Only a few of the added and near atoms have a hole. Most near ones were picked for a bond to an added atom or for the largest change of their potential in our DFT code, so they aren't typical. The Fermi level sets its charge. Its own images are removed by that model too, with the static permittivity and a charge that is fitted to the far atoms' levels. Each binding energy is calculated as a difference from the same line in a gas, and put on an absolute scale by the measured Si 2p at 107.3 eV in SiH₄ (as given in Ozaki, arXiv:1607.05544, 2016). A shift uses no measured value. Against measurements, this study's HSE06 values (r²SCAN's at metals) were off on average by 0.32 eV (28.4%) in 55 shifts of atoms at interfaces or defects (with the right sign in 50 of the 51 of 0.3 eV or more), 0.33 eV (12.1%) in 16 shifts between layers (with the right sign in 16 of the 16 of 0.3 eV or more) and 0.42 eV (42% of a typical shift of 1 eV) in 38 lines counted from another element's or from a metal's Fermi level. Our marks are 25% with nine right signs in ten for each of the first two groups, and 0.5 eV for the third. By those, the first misses. Without GeO₂'s values, whose miss led us to change Ge's PAW file, the first group was 0.29 eV (26.6%) off, and the first misses. 49 more measured values have no calculated one. A measured peak's assignment to a bonding is itself often inferred, and some were measured on another shell, as Ga's and Ge's 3d. Of the shifts in the first two groups, Si's 36 were 0.20 eV (10.8%) off. As a test of the frozen core, HSE06's shifts between gas molecules were set against all-electron ΔSCF in PySCF: Si 2p was, on average over 5 shifts, 0.26 eV (12%) too large. Each value is one atom's, in one small model, and atoms of one bonding differ by a few tenths of an eV in a glass. The core is frozen but for the hole."], "members": [{"member": "Ru(0001) with 1.1 more O per nm²: F in place of O (built at O181), 2.4 Å into the amorphous SiO₂ from the electrode's outer plane at interface 1: Si127, bonded to the added F, with bonds to three O and one F", "r²SCAN": 1.28, "LAK": 1.35, "PBEsol": 1.15}, {"member": "TiN(001) with 1.7 more O per nm²: F in place of O (built at O241), 2.0 Å into the amorphous SiO₂ from the electrode's outer plane at interface 1: Si259, 3.4 Å from the defect's centre, with bonds to two O, one N and one Ti", "r²SCAN": -1.7, "LAK": -1.76, "PBEsol": -1.48}], "agreement": {"margin": 0.1, "all methods": {"on_each_member's_sign": {"agree": 2, "disagree": 0}, "on_each_pair's_order": {"agree": 1, "disagree": 0}}, "LAK against r²SCAN": {"on_each_member's_sign": {"agree": 2, "disagree": 0}, "on_each_pair's_order": {"agree": 1, "disagree": 0}, "mean_difference": 0.005, "mean_absolute_difference_as_percent_of_the_mean_size": 4.4, "mean_absolute_difference_in_changes_between_members_as_percent_of_their_mean_size": 4.4}, "PBEsol against r²SCAN": {"on_each_member's_sign": {"agree": 2, "disagree": 0}, "on_each_pair's_order": {"agree": 1, "disagree": 0}, "mean_difference": 0.045, "mean_absolute_difference_as_percent_of_the_mean_size": 11.7, "mean_absolute_difference_in_changes_between_members_as_percent_of_their_mean_size": 11.7}}}]}